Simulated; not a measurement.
{"formula": "SrIn3Ga2", "space_group": "Immm", "property": "plasma frequency and Fermi velocity", "method": {"name": "r²SCAN", "program": "The DFT code and BoltzTraP2 26.3.1", "known_error": "In our tests on 28 metals, its plasma frequencies missed the measured ones by 13% in the median and were mostly too high, most of all in the magnets Fe and FeSn, at 1.7 and 2.6 times the measured."}, "notes": ["BoltzTraP2 interpolated the bands from 13202 irreducible k-points. The sums over the Fermi surface are at 300 K, without spin–orbit coupling. The plasma frequency is Drude's, unscreened. All electrons are taken to have one mean free path λ, which isn't calculated. Correlations that make electrons heavier are left out."], "structure": {"cell": {"a": 4.626, "b": 8.514, "c": 15.458}, "sites": [["Sr", "4i", 0, 0, 0.1372], ["In", "4g", 0, 0.3341, 0], ["In", "8l", 0, 0.207, 0.3296], ["Ga", "4h", 0, 0.3486, 0.5], ["Ga", "4j", 0.5, 0, 0.3056]], "relaxed_in": "r²SCAN", "starting_structure": "a calculated one from the Alexandria database"}, "values": {"plasma_frequency_eV": 4.68, "rms_fermi_velocity_1e5_m_per_s": 7.54, "resistivity_times_mean_free_path_1e-16_ohm_m2": 18.5, "lowest_plasma_frequency_eV": 4.21, "highest_plasma_frequency_eV": 5.02, "resistivity_times_mean_free_path_along_best_axis_1e-16_ohm_m2": 16.6, "resistivity_times_mean_free_path_along_worst_axis_1e-16_ohm_m2": 21.0}, "ground_state": {"method": "r²SCAN", "program": "dft", "energy_above_hull_meV_per_atom": 90, "magnetic_order": "none"}, "notes_on_the_results": {"notes": ["The plasma frequency is 5.02 eV along c, 4.76 along a and 4.21 along b, with a root mean square of 4.68. On their own k-mesh, these sums have 0.37 states per eV and atom at the Fermi level.", "The resistivity times λ is 16.6 × 10⁻¹⁶ Ω m² along c, 18.3 along a and 21.0 along b, with a harmonic mean of 18.5."]}, "run_times": {"this_property": ["r²SCAN single point with band energies, 20 runs (12 atoms, 160 k-points): from 14 s (bands at 51 k-points) to 4.7 min (bands at 2,200 k-points) on 16 vCPUs, summing to 28 min.", "BoltzTraP2, band interpolation and Boltzmann transport, 5 runs (12 atoms, 6 bands): from 4 s (51 irreducible k-points) to 40 s (2,189 irreducible k-points) on 4 vCPUs (AMD EPYC), summing to 71 s.", "BoltzTraP2, band interpolation and Boltzmann transport, 2 runs (12 atoms, 6 bands): 3.2 min (6,336 irreducible k-points) and 10 min (13,202 irreducible k-points) on 32 vCPUs.", "Together these used 15 vCPU-hours."]}}